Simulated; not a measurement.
{"formula": "Cr(SeO3)2", "space_group": "P2_1/c", "property": "infrared spectrum", "method": {"name": "r²SCAN+U (U = 1 eV on Cr), from the harmonic vibrations at Γ and the Born charges, with those charges from Berry phases, and with the electronic permittivity in HSE06", "program": "dft", "known_error": "In our tests of r²SCAN on 200 measured infrared and Raman lines of 41 crystals, half of the frequencies were within 1.6% and nine in ten within 7%, soft ones worst, but no intensity was compared with a measurement; none of those tests was on a magnet."}, "notes": ["In our tests HSE06's electronic permittivity was 5% below the measured one in MnO, and 7 to 25% below PBEsol+U's in four oxides.", "By symmetry, the optical modes are 12Ag + 12Bg, seen in Raman spectra alone; and 14Au + 13Bu, seen in infrared spectra alone.", "Only a few kinds of bond are examined in naming a mode's motion, so it may also stretch others.", "The lines are at their harmonic, transverse frequencies. Stability away from Γ wasn't calculated. Intensities are areas, averaged over directions and for a mole of the formula as it's written. A relative one has the largest as 100, and is null where symmetry forbids the line. Brackets give the direction of the field that is absorbed. Only the main shares of the kinetic energy are given.", "The remaining notes are on the crystal's structure and ground state.", "r²SCAN+U can choose the wrong magnetic order, or give one to a crystal that really has none."], "structure": {"cell": {"a": 5.13, "b": 6.894, "c": 8.921, "beta": 124.87}, "sites": [["Cr", "2a", 0, 0, 0], ["Se", "4e", 0.3106, 0.1722, 0.8003], ["O", "4e", 0.1909, 0.0906, 0.2414], ["O", "4e", 0.2882, 0.7107, 0.5907], ["O", "4e", 0.2967, 0.1623, 0.9867]], "relaxed_in": "r²SCAN+U (U = 1 eV on Cr)", "starting_structure": "a guess, made by putting other elements into another crystal's structure, and relaxing or resizing it with learned potentials"}, "values": {"infrared_active_lines": 27, "strongest_line_cm-1": 627, "its_intensity_km_per_mol": 1799, "total_intensity_km_per_mol": 11274, "highest_polar_longitudinal_frequency_cm-1": 833, "lines": [{"frequency_cm-1": 73, "symmetry": "Ag", "relative_intensity": null, "raman_active": true, "kinetic_energy": "Se 61%, O 39%"}, {"frequency_cm-1": 75, "symmetry": "Au (∥ b)", "relative_intensity": 0, "raman_active": false, "kinetic_energy": "Se 57%, O 25%, Cr 19%"}, {"frequency_cm-1": 120, "symmetry": "Bg", "relative_intensity": null, "raman_active": true, "kinetic_energy": "Se 59%, O 41%"}, {"frequency_cm-1": 125, "symmetry": "Bu (⊥ b)", "relative_intensity": 14, "raman_active": false, "kinetic_energy": "Se 64%, O 30%"}, {"frequency_cm-1": 129, "symmetry": "Ag", "relative_intensity": null, "raman_active": true, "kinetic_energy": "Se 71%, O 29%"}, {"frequency_cm-1": 130, "symmetry": "Au (∥ b)", "relative_intensity": 2, "raman_active": false, "kinetic_energy": "Se 69%, O 24%"}, {"frequency_cm-1": 149, "symmetry": "Bg", "relative_intensity": null, "raman_active": true, "kinetic_energy": "Se 76%, O 24%"}, {"frequency_cm-1": 156, "symmetry": "Bg", "relative_intensity": null, "raman_active": true, "kinetic_energy": "Se 59%, O 41%"}, {"frequency_cm-1": 165, "symmetry": "Bu (⊥ b)", "relative_intensity": 2, "raman_active": false, "kinetic_energy": "O 59%, Cr 29%"}, {"frequency_cm-1": 166, "symmetry": "Ag", "relative_intensity": null, "raman_active": true, "kinetic_energy": "O 50%, Se 50%"}, {"frequency_cm-1": 196, "symmetry": "Au (∥ b)", "relative_intensity": 4, "raman_active": false, "kinetic_energy": "O 76%, Se 22%"}, {"frequency_cm-1": 210, "symmetry": "Bg", "relative_intensity": null, "raman_active": true, "kinetic_energy": "O 73%, Se 27%"}, {"frequency_cm-1": 213, "symmetry": "Ag", "relative_intensity": null, "raman_active": true, "kinetic_energy": "O 55%, Se 45%"}, {"frequency_cm-1": 220, "symmetry": "Bu (⊥ b)", "relative_intensity": 5, "raman_active": false, "kinetic_energy": "O 85%"}, {"frequency_cm-1": 226, "symmetry": "Bu (⊥ b)", "relative_intensity": 17, "raman_active": false, "kinetic_energy": "O 79%, Se 18%"}, {"frequency_cm-1": 234, "symmetry": "Au (∥ b)", "relative_intensity": 5, "raman_active": false, "kinetic_energy": "O 46%, Cr 46%"}, {"frequency_cm-1": 256, "symmetry": "Au (∥ b)", "relative_intensity": 14, "raman_active": false, "kinetic_energy": "O 44%, Cr 37%, Se 19%"}, {"frequency_cm-1": 259, "symmetry": "Bg", "relative_intensity": null, "raman_active": true, "kinetic_energy": "O 91%"}, {"frequency_cm-1": 270, "symmetry": "Au (∥ b)", "relative_intensity": 0, "raman_active": false, "kinetic_energy": "O 93%"}, {"frequency_cm-1": 290, "symmetry": "Ag", "relative_intensity": null, "raman_active": true, "kinetic_energy": "O 91%"}, {"frequency_cm-1": 290, "symmetry": "Bu (⊥ b)", "relative_intensity": 75, "raman_active": false, "kinetic_energy": "O 50%, Cr 42%"}, {"frequency_cm-1": 313, "symmetry": "Au (∥ b)", "relative_intensity": 3, "raman_active": false, "kinetic_energy": "Cr 53%, O 42%"}, {"frequency_cm-1": 320, "symmetry": "Bu (⊥ b)", "relative_intensity": 27, "raman_active": false, "kinetic_energy": "Cr 60%, O 30%"}, {"frequency_cm-1": 321, "symmetry": "Ag", "relative_intensity": null, "raman_active": true, "kinetic_energy": "O 98%"}, {"frequency_cm-1": 358, "symmetry": "Bu (⊥ b)", "relative_intensity": 30, "raman_active": false, "kinetic_energy": "Cr 59%, O 24%, Se 17%"}, {"frequency_cm-1": 365, "symmetry": "Bg", "relative_intensity": null, "raman_active": true, "kinetic_energy": "O 98%"}, {"frequency_cm-1": 377, "symmetry": "Au (∥ b)", "relative_intensity": 0, "raman_active": false, "kinetic_energy": "O 47%, Cr 43%"}, {"frequency_cm-1": 434, "symmetry": "Ag", "relative_intensity": null, "raman_active": true, "kinetic_energy": "O 94%"}, {"frequency_cm-1": 450, "symmetry": "Bg", "relative_intensity": null, "raman_active": true, "kinetic_energy": "O 87%"}, {"frequency_cm-1": 455, "symmetry": "Ag", "relative_intensity": null, "raman_active": true, "kinetic_energy": "O 90%"}, {"frequency_cm-1": 479, "symmetry": "Au (∥ b)", "relative_intensity": 77, "raman_active": false, "kinetic_energy": "O 84%"}, {"frequency_cm-1": 489, "symmetry": "Bu (⊥ b)", "relative_intensity": 28, "raman_active": false, "kinetic_energy": "O 78%, Cr 20%"}, {"frequency_cm-1": 490, "symmetry": "Bg", "relative_intensity": null, "raman_active": true, "kinetic_energy": "O 93%"}, {"frequency_cm-1": 501, "symmetry": "Bu (⊥ b)", "relative_intensity": 74, "raman_active": false, "kinetic_energy": "O 86%"}, {"frequency_cm-1": 509, "symmetry": "Au (∥ b)", "relative_intensity": 10, "raman_active": false, "kinetic_energy": "O 75%, Cr 23%"}, {"frequency_cm-1": 542, "symmetry": "Ag", "relative_intensity": null, "raman_active": true, "kinetic_energy": "O 83%, Se 17%"}, {"frequency_cm-1": 555, "symmetry": "Bg", "relative_intensity": null, "raman_active": true, "kinetic_energy": "O 87%"}, {"frequency_cm-1": 586, "symmetry": "Au (∥ b)", "relative_intensity": 14, "raman_active": false, "kinetic_energy": "O 65%, Cr 21%"}, {"frequency_cm-1": 603, "symmetry": "Bu (⊥ b)", "relative_intensity": 22, "raman_active": false, "kinetic_energy": "O 65%, Cr 23%"}, {"frequency_cm-1": 606, "symmetry": "Ag", "relative_intensity": null, "raman_active": true, "kinetic_energy": "O 86%", "motion": "stretches Se–O"}, {"frequency_cm-1": 627, "symmetry": "Bu (⊥ b)", "relative_intensity": 100, "raman_active": false, "kinetic_energy": "O 80%, Se 16%", "motion": "stretches Se–O"}, {"frequency_cm-1": 633, "symmetry": "Au (∥ b)", "relative_intensity": 3, "raman_active": false, "kinetic_energy": "O 75%, Se 18%", "motion": "stretches Se–O"}, {"frequency_cm-1": 650, "symmetry": "Au (∥ b)", "relative_intensity": 41, "raman_active": false, "kinetic_energy": "O 82%", "motion": "stretches Se–O"}, {"frequency_cm-1": 653, "symmetry": "Bu (⊥ b)", "relative_intensity": 54, "raman_active": false, "kinetic_energy": "O 82%", "motion": "stretches Se–O"}, {"frequency_cm-1": 671, "symmetry": "Bg", "relative_intensity": null, "raman_active": true, "kinetic_energy": "O 85%", "motion": "stretches Se–O"}, {"frequency_cm-1": 701, "symmetry": "Ag", "relative_intensity": null, "raman_active": true, "kinetic_energy": "O 88%", "motion": "stretches Se–O"}, {"frequency_cm-1": 764, "symmetry": "Bg", "relative_intensity": null, "raman_active": true, "kinetic_energy": "O 88%", "motion": "stretches Se–O"}, {"frequency_cm-1": 811, "symmetry": "Bu (⊥ b)", "relative_intensity": 3, "raman_active": false, "kinetic_energy": "O 91%", "motion": "stretches Se–O"}, {"frequency_cm-1": 814, "symmetry": "Bg", "relative_intensity": null, "raman_active": true, "kinetic_energy": "O 93%", "motion": "stretches Se–O"}, {"frequency_cm-1": 822, "symmetry": "Au (∥ b)", "relative_intensity": 0, "raman_active": false, "kinetic_energy": "O 91%", "motion": "stretches Se–O"}, {"frequency_cm-1": 827, "symmetry": "Ag", "relative_intensity": null, "raman_active": true, "kinetic_energy": "O 95%", "motion": "stretches Se–O"}]}, "ground_state": {"method": "r²SCAN+U", "program": "dft", "energy_above_hull_meV_per_atom": 0, "magnetic_order": "ferromagnetic"}, "notes_on_the_results": {"notes": ["The Born charges, as means over directions and each element's atoms, are 5.68 for Cr, 3.53 for Se and −2.12 for O. A line's dipole needn't follow from the mean Born charges, since their principal values run from 3.81 to 6.71 for Cr, from 1.26 to 5.28 for Se and from −4.90 to −0.76 for O.", "The remaining notes are on the crystal's structure and ground state.", "In our tests on oxides of tetravalent or pentavalent Cr, so narrow a gap in r²SCAN with a U was typically a quarter of HSE06's. So it may be several times too narrow, though the only one that we could set against measurement was too wide."]}, "run_times": {"this_property": ["r²SCAN+U finite-difference Γ-point phonons with their ground state (18 atoms, 144 k-points, spin-polarised): 17 min on 16 vCPUs (Intel Xeon).", "r²SCAN+U single point with Berry-phase polarisation, 28 runs (18 atoms, 240 k-points, spin-polarised): 14 s to 2.1 min each on 16 vCPUs, summing to 39 min.", "HSE06 single point (18 atoms, 36 k-points, spin-polarised): 6.5 min on 16 vCPUs (Intel Xeon).", "HSE06 DFPT permittivity and Born charges with their ground state (18 atoms, 36 k-points, further k-points of its own for the field's response, spin-polarised): 9.2 min on 32 vCPUs (Intel Xeon).", "Together these used 22 vCPU-hours."]}}